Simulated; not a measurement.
{"formula": "Ti6ZnSe2", "space_group": "P-62m", "property": "plasma frequency and Fermi velocity", "method": {"name": "r²SCAN", "program": "The DFT code and BoltzTraP2 26.3.1", "known_error": "In our tests on 28 metals, its plasma frequencies missed the measured ones by 13% in the median and were mostly too high, most of all in the magnets Fe and FeSn, at 1.7 and 2.6 times the measured."}, "notes": ["BoltzTraP2 interpolated the bands from 140 irreducible k-points. The sums over the Fermi surface are at 300 K, without spin–orbit coupling. The plasma frequency is Drude's, unscreened. All electrons are taken to have one mean free path λ, which isn't calculated. Correlations that make electrons heavier are left out."], "structure": {"cell": {"a": 6.816, "c": 3.585}, "sites": [["Ti", "3f", 0.4135, 0, 0], ["Ti", "3g", 0.7485, 0, 0.5], ["Zn", "1a", 0, 0, 0], ["Se", "2d", "1/3", "2/3", 0.5]], "relaxed_in": "r²SCAN", "starting_structure": "a calculated one from the Alexandria database"}, "values": {"plasma_frequency_eV": 1.83, "rms_fermi_velocity_1e5_m_per_s": 2.31, "resistivity_times_mean_free_path_1e-16_ohm_m2": 36.5, "lowest_plasma_frequency_eV": 1.67, "highest_plasma_frequency_eV": 2.12, "resistivity_times_mean_free_path_along_best_axis_1e-16_ohm_m2": 30.8, "resistivity_times_mean_free_path_along_worst_axis_1e-16_ohm_m2": 40.2}, "ground_state": {"method": "r²SCAN", "program": "dft", "energy_above_hull_meV_per_atom": 43, "magnetic_order": "none"}, "notes_on_the_results": {"notes": ["The plasma frequency is 1.67 eV in the ab plane and 2.12 along c, with a root mean square of 1.83. On their own k-mesh, these sums have 0.39 states per eV and atom at the Fermi level.", "The resistivity times λ is 40.2 × 10⁻¹⁶ Ω m² in the ab plane and 30.8 along c, with a harmonic mean of 36.5."]}, "run_times": {"this_property": ["r²SCAN single point with band energies, 2 runs (9 atoms, 396 k-points): 21 s (bands at 56 k-points) and 29 s (bands at 140 k-points) on 4 vCPUs (AMD EPYC).", "r²SCAN single point with band energies (9 atoms, 396 k-points, bands at 320 k-points): 17 s on 16 vCPUs (AMD EPYC).", "BoltzTraP2, band interpolation and Boltzmann transport, 2 runs (9 atoms, 8 bands): 3 s (56 irreducible k-points) and 3 s (140 irreducible k-points) on 4 vCPUs (AMD EPYC).", "Together these used 8.3 vCPU-minutes."]}}